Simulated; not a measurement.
{"material": "amorphous Al₀.₉Lu₀.₁O₁.₅ on GaN", "family": "amorphous insulators on GaN and silicon carbide", "design": {"channel": "GaN", "host": "Al", "guest": "Lu", "share": 0.1, "nitrogen": 0}, "what": "one cell of amorphous Al₀.₉Lu₀.₁O₁.₅", "formula": "Al43Lu5O72", "method": "Quenched from the melt with the learned potential PET-MAD, which also gave the vibrations, and relaxed with its cell in r²SCAN (our DFT code). The gap with vibrations is from one snapshot, so its difference from the gap at rest is noisy. A gap is at Γ. It passes over one filled level for every 20 anions, and up to as many empty ones that are spread over fewer than ten atoms. Our DFT code is version 0.2.0, and VASP is version 6.6.1, in our patched build r10. PET-MAD gives forces in two ways, as the gradient of its energy and by a quicker direct prediction, which needn't agree with it. This cell was quenched with the gradient, and the glasses in the method's own check against measurements with the direct forces. The optical permittivity is from r²SCAN in VASP.", "check_against_measurements": {"summary": "Barriers for holes were compared with 18 photoemission values from three groups, mostly of simple oxides on GaN. A change of insulator within one group's values was 0.63 eV off, against 1.03 eV for predicting no change, but among the metal oxides alone it was hardly better than predicting no change. Barriers for electrons failed the same check (1.6 eV off, no better than no change), and oxynitrides, the interface's own dipole and the other properties are unchecked.", "properties": {"barrier for holes": {"bar": "missed, with an error in a change of 0.63 eV, where 0.5 was allowed and predicting no change gives 1.03", "least_change_taken_as_resolved": "0.65 eV"}}, "failed": {"barrier for electrons": "an error in a change of 1.63 eV, against a bar of 0.50 and 1.60 for predicting no change"}}, "known_limit": "Against 12 measured cases on GaN and SiC, ten of this method's conduction edges were within about 0.8 eV, as often high as low. MgO's was about 3 eV too low, and that of an oxide of Al and Ti 1.5 eV too high. So a change in the barrier for electrons between insulators was no better than predicting none.", "caveats": ["By our own rule, a cell is partly crystallised if its cations' strongest Bragg peak is over half a perfect crystal's. Glassy ones have 0.15 to 0.4 of it, and some lie between.", "The hybrid's gaps of these glasses can miss those of real films by about 2 eV either way. Silica's is 9.9 eV against a measured 8.9 (Afanas'ev and Stesmans, 2000), and MgO's barriers on GaN are 2.3 eV for holes and 0.1 for electrons, against a measured 1.2 and 2.8 (Supardan and colleagues, 2019)."], "quench_ps": 13.8, "partly_crystallised": false, "density_g_cm3": 3.896, "optical_permittivity_zz": 2.841, "gap_ev": {"r2scan": 4.338, "hse06": 5.439, "dielectric_dependent_pbe0": 7.21, "dielectric_dependent_pbe0_with_vibrations": 6.998}, "cations": {"Al": {"anions_around": 4.535, "median_bond_angstrom": 1.809}, "Lu": {"anions_around": 6.8, "median_bond_angstrom": 2.295}}, "largest_force_left_ev_angstrom": 0.033, "structure_from_learned_potential": {"lattice_angstrom": [[11.113, 0.0, 0.0], [0.0, 11.113, 0.0], [0.0, 0.0, 11.113]], "sites_fractional": [["Al", 0.4446, 0.0468, 0.6883], ["O", 0.6906, 0.7679, 0.6546], ["Al", 0.2709, 0.5188, 0.6279], ["O", 0.6504, 0.2286, 0.9359], ["O", 0.4295, 0.7462, 0.679], ["O", 0.078, 0.653, 0.9292], ["O", 0.5748, 0.7567, 0.8967], ["Al", 0.8121, 0.8246, 0.5687], ["O", 0.6979, 0.5535, 0.8257], ["Al", 0.7241, 0.313, 0.5384], ["O", 0.2438, 0.2631, 0.1486], ["Lu", 0.1628, 0.1388, 0.5865], ["O", 0.489, 0.3803, 0.0847], ["O", 0.5452, 0.7397, 0.4515], ["Al", 0.0842, 0.9746, 0.9562], ["O", 0.4692, 0.6062, 0.0579], ["O", 0.6814, 0.5541, 0.0832], ["O", 0.2201, 0.0707, 0.9875], ["O", 0.2436, 0.5854, 0.77], ["O", 0.8867, 0.8609, 0.7036], ["O", 0.8173, 0.1857, 0.5703], ["O", 0.4367, 0.9528, 0.8318], ["O", 0.3324, 0.745, 0.9411], ["O", 0.9655, 0.5679, 0.3669], ["O", 0.851, 0.7262, 0.9222], ["Al", 0.9778, 0.7327, 0.0231], ["Al", 0.8209, 0.4852, 0.3919], ["O", 0.6699, 0.9935, 0.9628], ["Al", 0.1082, 0.5548, 0.4231], ["Al", 0.5627, 0.2417, 0.0629], ["Al", 0.2304, 0.6247, 0.9276], ["Lu", 0.7417, 0.8565, 0.834], ["Al", 0.1901, 0.3073, 0.77], ["O", 0.0524, 0.3788, 0.1371], ["O", 0.9227, 0.7748, 0.4692], ["O", 0.7566, 0.8144, 0.2729], ["Al", 0.2916, 0.1103, 0.1346], ["Al", 0.432, 0.7915, 0.8256], ["O", 0.1278, 0.9988, 0.441], ["O", 0.6036, 0.0498, 0.6681], ["O", 0.2293, 0.1523, 0.7646], ["Al", 0.594, 0.6033, 0.9439], ["Al", 0.7003, 0.0786, 0.5481], ["O", 0.0295, 0.1987, 0.3001], ["Al", 0.0259, 0.9312, 0.7094], ["O", 0.9272, 0.0078, 0.9439], ["O", 0.5106, 0.774, 0.2275], ["O", 0.562, 0.5397, 0.601], ["Al", 0.4729, 0.9366, 0.2534], ["O", 0.3578, 0.5245, 0.4901], ["Al", 0.8895, 0.7143, 0.315], ["O", 0.4391, 0.1363, 0.0252], ["O", 0.9162, 0.6635, 0.1538], ["O", 0.0649, 0.2997, 0.6569], ["Al", 0.5233, 0.4699, 0.4457], ["Al", 0.1603, 0.8525, 0.1944], ["Al", 0.6309, 0.7136, 0.3192], ["Al", 0.8377, 0.526, 0.1255], ["Al", 0.751, 0.9605, 0.3214], ["Al", 0.2982, 0.0447, 0.403], ["O", 0.1108, 0.5337, 0.5844], ["O", 0.8726, 0.2269, 0.0206], ["Al", 0.5417, 0.1863, 0.3273], ["Al", 0.1735, 0.3617, 0.0341], ["Al", 0.3053, 0.349, 0.4553], ["O", 0.1074, 0.8374, 0.61], ["O", 0.8855, 0.3379, 0.7756], ["O", 0.6731, 0.4159, 0.4309], ["O", 0.0723, 0.8546, 0.0639], ["O", 0.307, 0.3153, 0.9072], ["O", 0.3487, 0.0481, 0.5636], ["O", 0.3563, 0.9003, 0.361], ["O", 0.4631, 0.1715, 0.7887], ["O", 0.4933, 0.4931, 0.8556], ["O", 0.6358, 0.2266, 0.2007], ["O", 0.9352, 0.5679, 0.7296], ["O", 0.4011, 0.1011, 0.2695], ["O", 0.8648, 0.4124, 0.5323], ["Lu", 0.3653, 0.7066, 0.3682], ["Al", 0.9028, 0.1933, 0.7031], ["O", 0.8741, 0.0452, 0.274], ["Al", 0.6275, 0.189, 0.7802], ["Al", 0.9697, 0.4316, 0.65], ["Al", 0.5469, 0.51, 0.1596], ["O", 0.7544, 0.6231, 0.3567], ["O", 0.8255, 0.4193, 0.2416], ["Lu", 0.8589, 0.2355, 0.2087], ["Al", 0.0378, 0.0363, 0.3058], ["O", 0.6422, 0.3222, 0.684], ["O", 0.2599, 0.5001, 0.0182], ["O", 0.0902, 0.3398, 0.8978], ["O", 0.275, 0.7442, 0.1853], ["O", 0.2445, 0.2038, 0.4215], ["O", 0.758, 0.9495, 0.4843], ["O", 0.8851, 0.4828, 0.9784], ["O", 0.5201, 0.5572, 0.3057], ["O", 0.1083, 0.8826, 0.8307], ["Al", 0.4063, 0.7543, 0.0928], ["Al", 0.3314, 0.1551, 0.888], ["O", 0.0054, 0.0776, 0.6761], ["O", 0.2852, 0.3607, 0.6357], ["Al", 0.5574, 0.7024, 0.6016], ["O", 0.1771, 0.6992, 0.4195], ["Al", 0.5111, 0.9945, 0.9737], ["O", 0.1822, 0.4212, 0.3672], ["Al", 0.7974, 0.1037, 0.9455], ["Al", 0.081, 0.8288, 0.4549], ["Al", 0.1321, 0.3105, 0.2595], ["Al", 0.5984, 0.4661, 0.7357], ["O", 0.4531, 0.3282, 0.3962], ["O", 0.7829, 0.1221, 0.7882], ["O", 0.1825, 0.0137, 0.2148], ["O", 0.4344, 0.9188, 0.09], ["O", 0.0368, 0.8513, 0.2963], ["Al", 0.8479, 0.5786, 0.8573], ["Lu", 0.0812, 0.6901, 0.7306], ["O", 0.6316, 0.1863, 0.4586], ["Al", 0.9342, 0.3411, 0.9282], ["Al", 0.397, 0.4358, 0.966], ["O", 0.6037, 0.0125, 0.2992]]}, "structure_after_r2scan": {"lattice_angstrom": [[10.959, -0.17, 0.021], [-0.17, 11.22, -0.205], [0.021, -0.205, 11.052]], "sites_fractional": [["Al", 0.4303, 0.0322, 0.686], ["O", 0.6809, 0.7751, 0.6578], ["Al", 0.3124, 0.5465, 0.6357], ["O", 0.647, 0.2243, 0.9324], ["O", 0.4121, 0.6878, 0.6824], ["O", 0.0724, 0.6527, 0.9324], ["O", 0.5755, 0.7456, 0.8913], ["Al", 0.8046, 0.8305, 0.5668], ["O", 0.7086, 0.5463, 0.8205], ["Al", 0.7157, 0.3046, 0.5326], ["O", 0.2488, 0.2639, 0.1594], ["Lu", 0.1602, 0.1653, 0.5866], ["O", 0.4944, 0.3821, 0.0863], ["O", 0.5414, 0.7445, 0.455], ["Al", 0.0683, 0.9775, 0.9592], ["O", 0.4723, 0.6005, 0.0557], ["O", 0.6902, 0.5588, 0.0768], ["O", 0.2052, 0.0805, 0.9854], ["O", 0.2383, 0.5331, 0.7945], ["O", 0.8835, 0.8703, 0.7009], ["O", 0.8029, 0.1746, 0.5643], ["O", 0.4305, 0.9236, 0.8121], ["O", 0.328, 0.7248, 0.936], ["O", 0.9686, 0.5703, 0.3838], ["O", 0.8512, 0.723, 0.9267], ["Al", 0.9763, 0.7345, 0.0302], ["Al", 0.8213, 0.4881, 0.3987], ["O", 0.6518, 0.9924, 0.9608], ["Al", 0.1187, 0.567, 0.4316], ["Al", 0.5579, 0.2415, 0.0609], ["Al", 0.2187, 0.6049, 0.9421], ["Lu", 0.7481, 0.8593, 0.8431], ["Al", 0.2076, 0.3545, 0.7721], ["O", 0.0485, 0.3552, 0.1574], ["O", 0.9243, 0.7854, 0.4725], ["O", 0.7624, 0.8031, 0.2664], ["Al", 0.2915, 0.114, 0.1354], ["Al", 0.4312, 0.7668, 0.8229], ["O", 0.1258, 0.0054, 0.4442], ["O", 0.5857, 0.0521, 0.6521], ["O", 0.2267, 0.1904, 0.7607], ["Al", 0.6035, 0.5994, 0.9389], ["Al", 0.6785, 0.071, 0.5268], ["O", 0.0293, 0.1958, 0.3221], ["Al", 0.0297, 0.9348, 0.7044], ["O", 0.9053, 0.9981, 0.9446], ["O", 0.5105, 0.7753, 0.2236], ["O", 0.5767, 0.5337, 0.5982], ["Al", 0.4736, 0.9392, 0.2453], ["O", 0.3776, 0.5398, 0.4772], ["Al", 0.8934, 0.7126, 0.3233], ["O", 0.4278, 0.1357, 0.029], ["O", 0.9254, 0.6576, 0.16], ["O", 0.0917, 0.3402, 0.6486], ["Al", 0.5318, 0.4766, 0.4361], ["Al", 0.1621, 0.8556, 0.1945], ["Al", 0.6323, 0.7131, 0.3213], ["Al", 0.8423, 0.5228, 0.1234], ["Al", 0.7559, 0.9526, 0.3068], ["Al", 0.2945, 0.0486, 0.4014], ["O", 0.161, 0.5816, 0.5867], ["O", 0.8721, 0.2224, 0.0164], ["Al", 0.5325, 0.2073, 0.3209], ["Al", 0.1726, 0.3572, 0.0509], ["Al", 0.3131, 0.3682, 0.4602], ["O", 0.1149, 0.8392, 0.6104], ["O", 0.8899, 0.3127, 0.7708], ["O", 0.6748, 0.4087, 0.4254], ["O", 0.0671, 0.8618, 0.0659], ["O", 0.3147, 0.3259, 0.9194], ["O", 0.335, 0.0536, 0.5643], ["O", 0.3544, 0.9055, 0.3549], ["O", 0.4536, 0.1424, 0.8054], ["O", 0.4985, 0.4886, 0.8563], ["O", 0.6334, 0.2278, 0.1965], ["O", 0.9475, 0.5574, 0.7297], ["O", 0.4036, 0.1036, 0.2704], ["O", 0.8601, 0.4027, 0.534], ["Lu", 0.365, 0.7111, 0.3586], ["Al", 0.879, 0.1664, 0.7008], ["O", 0.8769, 0.0435, 0.2601], ["Al", 0.6159, 0.1788, 0.7755], ["Al", 0.9562, 0.4135, 0.6593], ["Al", 0.5582, 0.5116, 0.1556], ["O", 0.7552, 0.6292, 0.3806], ["O", 0.8232, 0.4255, 0.2414], ["Lu", 0.8772, 0.2439, 0.2088], ["Al", 0.0349, 0.035, 0.3084], ["O", 0.6358, 0.3127, 0.6843], ["O", 0.2558, 0.4994, 0.0459], ["O", 0.0943, 0.3475, 0.9083], ["O", 0.2707, 0.7447, 0.1748], ["O", 0.247, 0.2185, 0.4169], ["O", 0.7517, 0.9451, 0.474], ["O", 0.8885, 0.4746, 0.9755], ["O", 0.5383, 0.5652, 0.3004], ["O", 0.1019, 0.8892, 0.8317], ["Al", 0.4071, 0.7507, 0.0869], ["Al", 0.3133, 0.1702, 0.8898], ["O", 0.007, 0.0832, 0.6767], ["O", 0.3199, 0.3849, 0.6286], ["Al", 0.5575, 0.6907, 0.5984], ["O", 0.1763, 0.7128, 0.4015], ["Al", 0.4912, 0.9962, 0.958], ["O", 0.1848, 0.4301, 0.3773], ["Al", 0.7795, 0.1033, 0.9484], ["Al", 0.0847, 0.8371, 0.4543], ["Al", 0.1445, 0.2997, 0.2841], ["Al", 0.6004, 0.4588, 0.7334], ["O", 0.4528, 0.3407, 0.3812], ["O", 0.7649, 0.1019, 0.7873], ["O", 0.1842, 0.0178, 0.2172], ["O", 0.4288, 0.9146, 0.0803], ["O", 0.0352, 0.8564, 0.2959], ["Al", 0.8595, 0.5763, 0.8599], ["Lu", 0.0934, 0.6912, 0.7309], ["O", 0.615, 0.1872, 0.453], ["Al", 0.9372, 0.3327, 0.9252], ["Al", 0.3998, 0.4501, 0.9789], ["O", 0.6115, 0.0035, 0.2883]]}, "run_times": ["r²SCAN and HSE06 on the channel's crystal in our DFT code (4 atoms): 11 s on 16 vCPUs (Intel Xeon).", "melt and quench of the insulator on the channel with PET-MAD, 10 runs (302 atoms): 907 to 1,875 s each on 16 vCPUs (AMD EPYC, Intel Xeon).", "r²SCAN relaxation of the stack in our DFT code, 10 runs (392 atoms): 325 to 729 s each on 16 vCPUs (AMD EPYC, Intel Xeon).", "melt, quench and vibrations of the glass with PET-MAD, on its energy's gradient, 6 runs (120 atoms): 2,595 to 2,861 s each on 4 vCPUs (Intel Xeon).", "r²SCAN relaxation of the glass in our DFT code, 6 runs (120 atoms): 81 to 451 s each on 16 vCPUs (AMD EPYC, Intel Xeon).", "levels of the glass in our DFT code, once with HSE06 and twice with dielectric-dependent PBE0, 6 runs (120 atoms): 191 to 364 s each on 16 vCPUs (AMD EPYC, Intel Xeon)."]}